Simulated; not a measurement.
{"formula": "MgAgZn3", "space_group": "P2_1/m", "property": "orbital make-up of the electronic states", "method": {"name": "r²SCAN, with Löwdin's projections of the states", "program": "our DFT code", "known_error": "In our tests on 61 crystals, our DFT code and VASP agreed within 0.05 eV on a centre and 1 point on a share nine times in ten, but another choice of orbitals often changes a share by 10 to 60% of itself, and typically moves a centre by 0.1 eV, or by 0.3 for an early metal's d and 0.7 for a metal's p."}, "notes": ["Our DFT code projects the states on free atoms' orbitals, made orthogonal by Löwdin's method, and our own script averages over energy, so counts and shares are approximate.", "A shell's centre is the mean energy of the middle 80% of its filled states, over all its element's atoms, and its marks are the means around their 10% and 90% points. Its count includes its share of the bonds, so a formally empty shell has one too.", "In our tests against measurement (in arXiv:1505.05245 and arXiv:2007.11150), r²SCAN put the d states of Zn and Cd 1.6 to 3.2 eV too high.", "Energies are from the Fermi level, and states are counted down to −12 eV, or −17 for Zn 3d. A shell may have gaps between its marks, so its centre is a mean and needn't be a level. Weight in a distant band can pull a mark far out, and the centre too.", "Densities of states are of both spins, and are converged to about 5%, except beside narrow peaks and in dips. Those at the Fermi level are averaged over about 0.1 eV, so beside a steep edge they take in its tail."], "caution": "Some of these results are doubtful; see the notes after them.", "values": {"filled_shells": {"Ag 4d": {"electrons_per_atom": 9.9, "centre_eV": -5.34, "lower_mark_eV": -6.4, "upper_mark_eV": -4.4}, "Zn 3d": {"electrons_per_atom": 10.0, "centre_eV": -7.82, "lower_mark_eV": -8.4, "upper_mark_eV": -7.3}}, "states_at_the_fermi_level_per_eV_per_atom": 0.29, "mean_states_per_eV_per_atom_in_ranges_from_the_fermi_level": {"−1.5 to 0 eV": 0.28, "−0.3 to 0 eV": 0.29, "0 to 0.3 eV": 0.28, "0 to 1.5 eV": 0.24}, "shares_at_the_fermi_level_percent": {"Ag 4d": 3, "Zn 3d": 1, "the rest": 96}, "states_at_the_fermi_level_per_eV_per_atom_of_its_element": {"Ag 4d": 0.036, "Zn 3d": 0.006}}, "structure": {"cell": {"a": 5.093, "b": 5.063, "c": 6.354, "beta": 94.61}, "sites": [["Mg", "2e", 0.1159, 0.25, 0.3488], ["Ag", "2e", 0.9012, 0.25, 0.8979], ["Zn", "2e", 0.6203, 0.25, 0.5352], ["Zn", "4f", 0.3651, 0.0046, 0.8124]], "relaxed_in": "r²SCAN", "starting_structure": "a calculated one from the Alexandria database"}, "ground_state": {"method": "r²SCAN", "program": "our DFT code", "energy_above_hull_meV_per_atom": 56, "magnetic_order": "none"}, "notes_on_the_results": {"notes": ["Within 1.5 eV of the Fermi level the density of states, per eV and atom and averaged over about 0.1 eV, is highest (0.30) at −1.10 eV. Within 1.5 eV of the Fermi level it is lowest (0.21) at +0.80 eV.", "The rest of the states lies in shells that aren't named, such as most elements' outer s, or in no orbital, as between the atoms. At the Fermi level it is so large that the named shells are a poor description. Most metals' empty p shells aren't projected on, so their neighbours' counts and shares take in part of that weight."]}, "run_times": {"this_property": ["Our DFT code, r²SCAN single point with density of states (10 atoms, 294 k-points, 1,859-point k-mesh for the density of states): 37 s on 16 vCPUs (AMD EPYC)."]}}